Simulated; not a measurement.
{"formula": "MnSc2TiO6", "space_group": "R3", "property": "spontaneous polarisation and its reversal", "method": {"name": "r²SCAN+U (U = 1.7 eV on Mn and 1.4 eV on Ti), by the Berry phase along a path from a relaxed non-polar structure, at 0 K", "program": "The DFT code, with our own scripts for that structure, the path, the branch and the barrier", "known_error": "In our tests on 22 ferroelectric phases, the polarisation at 0 K was typically 28% from the one measured at finite temperature and usually too high, by half or more in all five with barriers under 5 meV per atom. At worst it was 6.6 times the measured one in SrBi₂Ta₂O₉ and 3.5 times in Sn₂P₂S₆, or 1.9 and 2.3 times other published values, which we took up only after seeing those misses. No measurement tests the barrier or the field."}, "notes": ["The polarisation is the change from the reference, a non-polar structure halfway to the reversed crystal, on the one branch that the Berry phase follows over 10 points of a path from there to the crystal, which are interpolated and not relaxed. It is the charge that this route carries, and one that moves other atoms, or turns whole molecules, can give another size or the opposite sign.", "The reference was relaxed with its symmetry held, and is given with its own axes, origin and order of sites.", "The shifts of the crystal's sites run from the reference to the crystal, and are measured from the mean of the O atoms.", "The ideal field comes from the path's steepest slope of the energy against the polarisation, with the whole crystal turning over at once. Real crystals switch at far lower fields, by moving the walls between domains, if they don't break down first.", "Of six far references that were found, DFT was given only the two that a learned potential, PET-OMat, chose after relaxing each itself. No value here is the potential's.", "References were sought only in the cell of the crystal's magnetic order. An antipolar order that needs a larger cell wasn't tried, and could lie far lower, even below the crystal.", "The remaining notes are on the crystal's structure and ground state.", "In our tests on oxides of divalent Mn or Ni, the gap in r²SCAN with a U was mostly too narrow, by up to 1.8 eV.", "r²SCAN+U can choose the wrong magnetic order, or give one to a crystal that really has none."], "caution": "Some of these results are doubtful; see the notes after them.", "structure": {"cell": {"a": 5.263, "c": 14.14}, "sites": [["Mn", "3a", 0, 0, 0], ["Sc", "3a", 0, 0, 0.2172], ["Sc", "3a", 0, 0, 0.7179], ["Ti", "3a", 0, 0, 0.5105], ["O", "9b", 0.0039, 0.3607, 0.7838], ["O", "9b", 0.0504, 0.6758, 0.2773]], "relaxed_in": "r²SCAN+U (U = 1.7 eV on Mn and 1.4 eV on Ti)", "starting_structure": "a calculated one from the Alexandria database"}, "values": {"spontaneous_polarisation_μC_per_cm2": 108, "switching_barrier_upper_bound_meV_per_atom": 175, "polar_well_depth_upper_bound_meV_per_atom": 78.6, "ideal_switching_field_upper_bound_MV_per_cm": 89.3, "its_components_along_the_axes_μC_per_cm2": {"c": -108}, "quanta_between_branches_μC_per_cm2": {"c": 200}, "shifts_along_the_polarisation_Å": {"Mn": 0.43, "Sc1": 1.52, "Sc2": 0.26, "Ti": 0.28, "O1": -0.12, "O2": 0.12}, "reference_band_gap_eV": 2.22, "reference_energy_above_the_crystal_meV_per_atom": 78.6, "reference_structure": {"space_group": "R-3", "cell": {"a": 5.372, "c": 13.954}, "sites": [["Mn", "3a", 0, 0, 0], ["Sc", "6c", 0, 0, 0.294], ["Ti", "3b", 0, 0, 0.5], ["O", "18f", 0.0089, 0.2906, 0.5885]]}}, "ground_state": {"method": "r²SCAN+U", "program": "dft", "energy_above_hull_meV_per_atom": 30, "magnetic_order": "antiferromagnetic"}, "notes_on_the_results": {"notes": ["The path has a hump, 48% of the way from the crystal to the reference. It may be far smaller or absent on a better path, and another route could be easier. Without the hump, the barrier would be the reference's own height.", "The path has a gap at every point that was calculated.", "Another reference, in space group R32, lies 193 meV per atom above the crystal. Its unrelaxed path's barrier is 193 meV per atom. By that route the polarisation would be 92.6 μC/cm² along +c, since other atoms end in other places, and so more or less charge is carried across the crystal.", "The search went on to far references, which take a large shear, or a shift of over 1.2 Å for some atom or 0.56 Å as a root mean square. Their paths' values are printed only for comparison, since a real crystal may well not switch by so long a route.", "A far one, in space group P-1, lies 339 meV per atom above the crystal. Its unrelaxed path's barrier is 372 meV per atom, and it carries 92.6 μC/cm².", "A far one, in space group P-1, lies 222 meV per atom above the crystal. Its unrelaxed path's barrier is 694 meV per atom, and it carries 41.0 μC/cm²."]}, "run_times": {"this_property": ["r²SCAN+U relaxation, 6 runs (20 atoms, spin-polarised): from 13 s (49 k-points, 8 steps) to 48 s (60 k-points, 10 steps) on 16 vCPUs (AMD EPYC), summing to 2.5 min.", "r²SCAN+U single point, 4 runs (20 atoms, spin-polarised): from 14 s (196 k-points) to 32 s (168 k-points) on 16 vCPUs (AMD EPYC), summing to 91 s.", "r²SCAN+U single point with band energies, 9 runs (20 atoms, spin-polarised): from 14 s (196 k-points, bands at 7 k-points) to 45 s (168 k-points, bands at 274 k-points) on 16 vCPUs (AMD EPYC), summing to 4.0 min.", "r²SCAN+U single point with Berry-phase polarisation, 45 runs (20 atoms, 5×5×5 k-mesh, spin-polarised): 12 to 51 s each on 16 vCPUs (AMD EPYC), summing to 21 min.", "r²SCAN+U single point with Berry-phase polarisation (20 atoms, 5×5×5 k-mesh, spin-polarised): 33 s on 4 vCPUs (AMD EPYC).", "The learned potential PET-OMat, screening of polarisation-switching paths (20 atoms, 6 paths): 24 s on 4 vCPUs (Intel Xeon).", "Together these used 7.7 vCPU-hours."]}}